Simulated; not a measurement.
{"formula": "CsRb3O2", "space_group": "Pn-3m", "property": "band gap", "method": {"name": "HSE06, without phonons or spin–orbit coupling, but for the values that name the coupling", "program": "dft", "known_error": "In our tests on 150 semiconductors to which it gave 1 to 4 eV, HSE06 missed the measured gap by 0.3 eV on average, and was up to about 1 eV too narrow in ionic ones."}, "structure": {"origin_choice": 2, "cell": {"a": 6.806}, "sites": [["Cs", "2a", 0.25, 0.25, 0.25], ["Rb", "6d", 0.25, 0.75, 0.75], ["O", "4b", 0, 0, 0]], "relaxed_in": "r²SCAN+rVV10", "starting_structure": "a calculated one from the Alexandria database"}, "values": {"band_gap_eV": 2.67, "gap_type": "direct", "valence_top_at": "Γ", "conduction_bottom_at": "Γ", "least_direct_gap_eV": 2.67, "band_gap_with_spin_orbit_eV": 2.65}, "ground_state": {"method": "r²SCAN+rVV10", "program": "dft", "energy_above_hull_meV_per_atom": 25, "band_gap_eV": 1.71, "magnetic_order": "none"}, "notes_on_the_results": {"notes": ["The gap with spin–orbit coupling is HSE06's, less the 0.02 eV that the coupling takes from the gap in r²SCAN on this structure."]}, "run_times": {"this_property": ["HSE06 single point (12 atoms, 32 k-points): 7 s on 16 vCPUs (Intel Xeon).", "r²SCAN single point, 2 runs (12 atoms): 6 s (32 k-points) and 17 s (128 k-points) on 4 vCPUs (Intel Xeon).", "r²SCAN single point with band energies, 2 runs (12 atoms, 32 k-points): 11 s (bands at 2 k-points) and 16 s (bands at 19 k-points) on 4 vCPUs (Intel Xeon).", "r²SCAN+SOC single point with band energies (12 atoms, 32 k-points, with a search for the band edges over many further k-points): 9 s on 16 vCPUs (Intel Xeon).", "Together these used 7.6 vCPU-minutes.", "Of these, the runs added for a study of the band edges with spin–orbit coupling (methods run: r²SCAN, r²SCAN+SOC) used 5.7 vCPU-minutes.", "A calculation may also rest on runs that weren't added for it."]}}